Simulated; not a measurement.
{"formula": "V3OF11", "space_group": "P2_1", "property": "electric field gradients and quadrupole couplings", "method": {"name": "r²SCAN+U+rVV10 (U = 1 eV on V)", "program": "dft", "known_error": "In our tests on 74 crystals, none a known magnet or with a U, 83 quadrupole couplings lay typically 10% from the measured ones, but small ones can be far off, and in four salts with nearly degenerate d orbitals Fe's Mössbauer splittings were mostly 1.6 to 3 times too large."}, "notes": ["The gradients are for atoms at rest. Vzz is the tensor's principal value of largest size. A coupling is the size of eQVzz/h, for the isotope's tabulated quadrupole moment Q (Stone, IAEA, INDC(NDS)-0833, 2021). A site's number counts its element's sites in the structure's order.", "The gradients are those of the magnetic state, whose order, uneven filling of the orbitals or slight distortion can give a site a gradient or an asymmetry that the structure's symmetry forbids. Where it makes a site's atoms differ, the largest is given. An NQR line leaves out the hyperfine field of that order, which would split it.", "The remaining notes are on the crystal's structure and ground state.", "In our tests on five chlorides and bromides, the gap in r²SCAN with a U was up to 1.5 eV too narrow. We have tested no fluoride, whose gap may be several eV too narrow.", "r²SCAN+U+rVV10 can choose the wrong magnetic order, or give one to a crystal that really has none.", "A U can give moments to a compound with one d electron that really has none, as it does the metal SrVO₃, and VO₂, whose ions really pair."], "caution": "The crystal's structure or ground state is in some doubt; see the notes after the results.", "structure": {"cell": {"a": 5.364, "b": 4.965, "c": 13.881, "beta": 98.45}, "sites": [["V", "2a", 0.0828, 0, 0.1664], ["V", "2a", 0.2854, 0.5607, 0.5091], ["V", "2a", 0.4171, 1.0002, 0.8336], ["O", "2a", 0.4534, 0.2224, 0.4634], ["F", "2a", 0.066, 0.8051, 0.5377], ["F", "2a", 0.0629, 0.8719, 0.0497], ["F", "2a", 0.1059, 0.1907, 0.7993], ["F", "2a", 0.1056, 0.1132, 0.2849], ["F", "2a", 0.217, 0.617, 0.3848], ["F", "2a", 0.2286, 0.6907, 0.8679], ["F", "2a", 0.2684, 0.3074, 0.1324], ["F", "2a", 0.2688, 0.3622, 0.611], ["F", "2a", 0.3961, 0.8712, 0.7169], ["F", "2a", 0.3976, 0.8071, 0.201], ["F", "2a", 0.4402, 0.1148, 0.952]], "relaxed_in": "r²SCAN+U+rVV10 (U = 1 eV on V)", "starting_structure": "a calculated one from the Materials Project"}, "values": {"sites": {"V1": {"Vzz_1e21_V_per_m2": -4.13, "asymmetry": 0.06, "Vzz_axis": "towards a neighbouring F", "isotope": "51V", "quadrupole_coupling_size_MHz": 5.19, "highest_NQR_line_MHz": 1.11}, "V2": {"Vzz_1e21_V_per_m2": -7.48, "asymmetry": 0.69, "Vzz_axis": "towards a neighbouring F", "isotope": "51V", "quadrupole_coupling_size_MHz": 9.41, "highest_NQR_line_MHz": 1.91}, "V3": {"Vzz_1e21_V_per_m2": -3.93, "asymmetry": 0.06, "Vzz_axis": "towards a neighbouring F", "isotope": "51V", "quadrupole_coupling_size_MHz": 4.94, "highest_NQR_line_MHz": 1.06}, "O": {"Vzz_1e21_V_per_m2": -3.41, "asymmetry": 0.55, "isotope": "17O", "quadrupole_coupling_size_MHz": 2.11, "highest_NQR_line_MHz": 0.601}, "F1": {"Vzz_1e21_V_per_m2": 10.3, "asymmetry": 0.05}, "F2": {"Vzz_1e21_V_per_m2": 2.68, "asymmetry": 0.12}, "F3": {"Vzz_1e21_V_per_m2": 12.5, "asymmetry": 0.25}, "F4": {"Vzz_1e21_V_per_m2": 2.48, "asymmetry": 0.17}, "F5": {"Vzz_1e21_V_per_m2": 7.82, "asymmetry": 0.49}, "F6": {"Vzz_1e21_V_per_m2": 12.5, "asymmetry": 0.25}, "F7": {"Vzz_1e21_V_per_m2": 12.4, "asymmetry": 0.2}, "F8": {"Vzz_1e21_V_per_m2": 8.13, "asymmetry": 0.51}, "F9": {"Vzz_1e21_V_per_m2": 2.8, "asymmetry": 0.07}, "F10": {"Vzz_1e21_V_per_m2": 12.4, "asymmetry": 0.21}, "F11": {"Vzz_1e21_V_per_m2": 2.61, "asymmetry": 0.13}}}, "ground_state": {"method": "r²SCAN+U+rVV10", "program": "dft", "energy_above_hull_meV_per_atom": 5, "magnetic_order": "ferrimagnetic"}, "notes_on_the_results": {"notes": ["By Löwdin's projections, V1's d orbitals hold 2.93 electrons, and dxy + dx²−y² − (dxz + dyz)/2 − dz² is +0.46, with z along the axis of Vzz; V2's d orbitals hold 3.02 electrons, and dxy + dx²−y² − (dxz + dyz)/2 − dz² is +0.06, with z along the axis of Vzz; V3's d orbitals hold 2.93 electrons, and dxy + dx²−y² − (dxz + dyz)/2 − dz² is +0.47, with z along the axis of Vzz. These counts move charge from anions to cations, so they compare only between sites with like neighbours, and to about 0.03 electron. A positive imbalance makes Vzz more positive, but uneven p orbitals, which aren't counted, often outweigh it.", "The remaining notes are on the crystal's structure and ground state.", "Its opposed V moments are equal, as in an antiferromagnet, and it counts as ferrimagnetic only because no symmetry relates their sites.", "The electrons with a U may settle in several states, and this is the lowest that a search found in this cell."]}, "run_times": {"this_property": ["r²SCAN+U+rVV10 single point with electric field gradients (30 atoms, 112 k-points, spin-polarised): 1.7 min on 16 vCPUs (AMD EPYC).", "r²SCAN+U+rVV10 single point (30 atoms, 112 k-points, spin-polarised): 80 s on 16 vCPUs (AMD EPYC).", "Together these used 48 vCPU-minutes."]}}